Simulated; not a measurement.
{"formula": "ZrS3", "space_group": "Cmcm", "property": "surface energy and band edges", "of": {"face": "(1 3 0)", "termination": "S, with S (out of ZrS) at 1.58 Å, Zr (out of ZrS) at 1.80 Å, S at 3.01 Å and S at 3.93 Å beneath it as cut"}, "method": {"name": "r²SCAN+rVV10 on a slab, with HSE06 for the band edges that are marked so", "program": "dft", "known_error": "In our tests on ten faces, ionisation energies were on average 0.4 eV off in HSE06 and 0.8 in r²SCAN, and up to 1.1 and 1.7 too low (MgO), and seven faces' affinities 0.3 and 0.4 eV off on average, and up to 0.9 and 1.2; the surface energy is untested."}, "notes": ["Layers, chains or molecules can stay where the learned potential left them, with forces under the limit, so the outer atoms' moves are unsure.", "The cut isn't flat, but goes round some atoms.", "The cut breaks 4.6 Zr–S (2.72 Å) bonds per nm², for the two new faces together.", "The slab is bare and stoichiometric. A learned potential (PET-OMat) chose its cut and starting positions, from which r²SCAN+rVV10 relaxed it, with its middle held. A reconstruction may have been missed.", "The remaining notes are on the crystal's structure and ground state.", "The gap in r²SCAN+rVV10 is typically 20 to 30% too narrow, by our tests."], "caution": "The crystal's structure or ground state is in some doubt; see the notes after the results.", "values": {"surface_energy_J_per_m2": 0.41, "ionisation_energy_eV": 5.88, "electron_affinity_eV": 4.62, "ionisation_energy_hse06_eV": 6.22, "electron_affinity_hse06_eV": 4.4, "gap_at_face_eV": 1.26, "tensile_surface_stress_averaged_over_directions_N_per_m": 0.3, "outer_atoms_move_out_from_slab_middle_A": {"S": -0.1}}, "structure": {"cell": {"a": 5.144, "b": 18.237, "c": 3.637}, "sites": [["Zr", "4c", 0, 0.1742, 0.25], ["S", "4c", 0, 0.7233, 0.25], ["S", "8g", 0.2015, 0.9118, 0.25]], "relaxed_in": "r²SCAN+rVV10", "starting_structure": "a calculated one from the Alexandria database", "slab": {"atoms": 40, "thickness_A": 19.6, "surface_cell": {"a": 3.64, "b": 11.94, "gamma": 90.0}}}, "ground_state": {"method": "r²SCAN+rVV10", "program": "dft", "energy_above_hull_meV_per_atom": 7, "magnetic_order": "none"}, "notes_on_the_results": {"notes": ["Another cut of this face gives 0.38 J/m².", "The remaining notes are on the crystal's structure and ground state.", "The crystal lies 7 meV per atom above another structure of this formula, one from the Materials Project in space group P2_1/m."]}, "run_times": {"this_property": ["The learned potential PET-OMat, first guess at the structure, which DFT may not use (8 atoms): 8 s on 4 vCPUs (Intel Xeon).", "The learned potential PET-OMat, screening and relaxations of candidate slabs, 3 runs (at most 128 atoms): from 41 s (1 face) to 2.5 min (13 faces) on 16 vCPUs, summing to 4.9 min.", "r²SCAN+rVV10 relaxation in a fixed cell, 10 runs (cell with vacuum): from 7 s (16 atoms, 20 k-points, 4 steps) to 51 s (64 atoms, 5 k-points, 6 steps) on 16 vCPUs, summing to 3.8 min.", "r²SCAN+rVV10 single point, 8 runs: from 5 s (8 atoms, 66 k-points) to 34 s (24 atoms, 8 k-points, cell with vacuum) on 4 vCPUs (Intel Xeon), summing to 2.1 min.", "r²SCAN+rVV10 single point, 10 runs (cell with vacuum): from 6 s (24 atoms, 12 k-points) to 44 s (64 atoms, 6 k-points) on 16 vCPUs, summing to 2.8 min.", "r²SCAN+rVV10 single point with band energies, 5 runs (cell with vacuum): from 16 s (24 atoms, 24 k-points, bands at 33 k-points) to 58 s (64 atoms, 6 k-points, bands at 15 k-points) on 16 vCPUs (Intel Xeon), summing to 3.5 min.", "r²SCAN+rVV10 single point with band energies, 2 runs (8 atoms, bands at 1 k-point): 5 s (48 k-points) and 6 s (96 k-points) on 4 vCPUs (Intel Xeon).", "HSE06 single point with band energies (8 atoms, 96 k-points, bands at 1 k-point): 18 s on 16 vCPUs (AMD EPYC).", "HSE06 single point, 5 runs (cell with vacuum): from 25 s (16 atoms, 12 k-points) to 1.7 min (40 atoms, 4 k-points) on 16 vCPUs, summing to 4.7 min.", "Together these used 5.5 vCPU-hours.", "These runs were for 5 cuts of its faces together."]}}